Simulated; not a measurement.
{"formula": "Ga8As7P", "space_group": "F-43m", "property": "electronic permittivity and Born charges", "method": {"name": "HSE06 perturbation theory, with the ions held, on the structure from r²SCAN", "program": "dft", "known_error": "In our tests of HSE06 on 19 crystals without moments, the electronic permittivity was typically 2% from the measured one, and at worst 35% too low."}, "notes": ["The structure's stability wasn't tested in HSE06.", "The remaining notes are on the crystal's structure and ground state.", "The gap in r²SCAN is typically 20 to 30% too narrow, by our tests."], "caution": "Some of these results are doubtful; see the notes after them.", "structure": {"cell": {"a": 11.278}, "sites": [["Ga", "16e", 0.1251, 0.1251, 0.1251], ["Ga", "16e", 0.6227, 0.6227, 0.6227], ["As", "4a", 0, 0, 0], ["As", "24g", -0.0001, 0.25, 0.25], ["P", "4b", 0.5, 0.5, 0.5]], "relaxed_in": "r²SCAN", "starting_structure": "an ordered model of a disordered alloy, made by putting other elements into a structure from the Materials Project or the Crystallography Open Database and relaxing it with the learned potential PET-OMat"}, "values": {"electronic_permittivity": null, "refractive_index": null, "principal_refractive_indices": null, "birefringence": null, "reflectance_below_the_gap": null, "electronic_polarisability_Å3_per_formula_unit": null, "electronic_permittivity_tensor": null, "born_charges_e": null}, "ground_state": {"method": "r²SCAN", "program": "dft", "energy_above_hull_meV_per_atom": 3, "magnetic_order": "none"}, "notes_on_the_results": {"notes": ["The numbers that follow are only as calculated, and are too unsure to count as results. The response to a field didn't converge with the k-points of our usual mesh, and no finer one was run. The DFT code puts the error of ε∞ at 0.9.", "Electronic permittivity ε∞, with the ions held: 10.56. Well below the gap and above the vibrations, the mean gives a refractive index of 3.250.", "Born charges in e, as means over directions: Ga1 +2.13, Ga2 +2.22, As1 −2.15, As2 −2.13, P −2.50.", "Where the gap without exact exchange is narrow or closed, as it is here, HSE06's electronic permittivity can be far off."]}, "run_times": {"this_property": ["HSE06 single point (16 atoms, 3×3×3 k-mesh): 25 s on 16 vCPUs (AMD EPYC).", "HSE06 DFPT permittivity and Born charges with their ground state (16 atoms, 3×3×3 k-mesh, 6×6×6 k-mesh for the field's response in a reduced basis, 2×2×2 k-mesh for the exact exchange in that response): 9.5 min on 32 vCPUs (AMD EPYC).", "Together these used 5.2 vCPU-hours."]}}